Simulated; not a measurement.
{"subject": "A step of wet etching: the In–As bond of InCl₂(H₂O)–AsH₂, attacked in water by H₂O₂, as an oxidant, with 3 further water molecules", "context": "The cluster is a free molecule that stands for one site of InAs, with no lattice to hold it. A metal starts with at most four neighbours here, fewer than it has in many solids, and so may react far more easily than its film. Its levels include its uptake of water, which is taken to be fast, so they aren't like for like with a nonmetal's. It can take up only the case's own few waters, which it shares with any second metal, so it may still have too few. The etchant is met in peroxide baths. Clusters and etchants are crossed systematically, so this needn't be a workable etch, and one step's rate isn't a film's etch rate.", "cluster_smiles": "[OH2]->[In:1]([Cl])([Cl])[AsH2:2]", "etchant_smiles": "[OH:3][OH:4]", "numbered_atoms": "1 is the centre, 2 leaves it, and 3 or an atom like it attacks, and parts from 4. Protons on N, O, S and halogens are free to move, so the names are of the starting forms.", "total_charge": 0, "method": {"search": "A learned potential (OrbMol-v2), with a correction for the solvent that we fitted to DFT, searched at random for the complexes, intermediates and saddles, with protons passing directly or by way of the other molecules. It kept only paths on which the named etchant breaks the named bond, though a water may bind the centre too, and which leave the cluster's other bonds whole. So an attack by another of the molecules, on another bond or on a capping group may be faster. Most of that search ran on a quicker network that we taught to copy the potential, which then refined the lowest. A second search tried more of the waters on each metal, and other ways of sharing them and their protons, at the minima and saddles of the likelier paths, and a third did so again at those that then seemed to decide the barrier. DFT converged those that seemed clearly lower, and ωB97M-V chose among them. B3LYP-D4 binds each of a metal's ligands about 10 kJ/mol more weakly than ωB97M-V. That, and its liking for H₃O⁺, were then allowed for in choosing those forms, the paths and the side wells. A further search sought only a 1,2-shift, in which the oxidant's O binds one end of the bond, and the other end moves on to it as the oxidant splits. All structures are closed shells, so no path by way of radicals, or of the solid's own electrons and holes, was searched.", "structures_and_vibrations": "B3LYP-D4 in PySCF, in a C-PCM continuum of water with SMD's radii (but at least 2 Å for metals), then converged the lowest candidates, followed each saddle downhill to both its ends by relaxations in short steps, and gave the vibrations, by differences of its forces. Its basis is def2-SVP on H to F, and def2-TZVP on heavier atoms without the main groups' f functions, with diffuse functions on N, chalcogens and halogens. Every structure, vibration and energy here is from DFT or beyond. ", "energies": "Final energies are single points by PySCF, in the def2-TZVPD basis with density fitting, in SMD's continuum of water at 25 °C, with SMD18's radii for Br and I and at least 2 Å for each metal. Elements past Kr have def2's scalar-relativistic core potentials, and there is no other relativity, no spin–orbit coupling and no counterpoise correction. The second continuum is C-PCM, with 1.2 times the van der Waals radii (1.32 Å for H, and at least 2.4 Å for metals) and no surface tensions. The values in a vacuum are on the same structures. There most ions with two or more negative charges don't bind their last electrons, which only the basis holds in. CCSD(T) is a composite estimate of its basis limit in a vacuum, with ωB97M-V's solvation energy added: Hartree–Fock in quadruple zeta, MP2's correlation extrapolated from triple and quadruple zeta (both by PySCF), and Psi4's DLPNO-CCSD(T) less its local MP2 in triple zeta, with its normal cut-offs, but for a tight one on pairs and looser ones on triples. The bases are jun-cc-pV(n+d)Z for H, B to F and Al to Cl, cc-pwCVnZ for the d block, and aug-cc-pwCVnZ less its highest diffuse shell for the heavier p block, with core potentials from Cu on. The d block's outer cores and the heavier p block's d shells are correlated, and other cores are frozen. On 14 small reactions of ours, the local approximation was 0.014 eV (0.6% of their mean size) from canonical CCSD(T) on average, and at most 0.04 eV (3%), and bound every complex a little too weakly.", "charges_and_bond_orders": "Charges, Wiberg's bond orders (both in intrinsic atomic orbitals) and frontier levels are ωB97M-V's in SMD. Atoms are numbered by their lines in that point's own structure, and angles are in degrees.", "free_energies": "A free energy adds to each method's energy the zero-point and thermal terms of a rigid rotor and harmonic oscillator, with Grimme's free-rotor entropy for soft modes, at 1 mol/L. Each state is the lowest arrangement that was found for it, with no symmetry number or entropy of conformers, so values are for one bond. Changes of conformer and of hydrogen bonds, the moves of protons away from an intermediate's centre or within the reactants' and products' complexes, and a metal's uptake of water are all taken to be fast.", "barriers_and_rates": "The barrier is the largest rise in free energy along the path, from the separate reactants, their complex, or any intermediate that is reached before that rise's top. B3LYP-D4, with estimated thermal terms, judges which minima off the path are so reached. But where such a minimum seemed deep enough to raise the barrier, and its way in lay within about 30 kJ/mol of that top, ωB97M-V at 25 °C settles it for all methods. Every method's barrier is along the path that is lowest by ωB97M-V, which needn't be its own lowest. Rates are Eyring's, with no tunnelling or recrossing. The continuum is that of pure water at 25 °C at every temperature, which is a rough stand-in for a hot or concentrated bath, and its own entropy is counted in the energy. Bringing molecules together costs a gas's entropy here, so a barrier from the separate reactants probably grows too fast with temperature, by roughly 15 kJ/mol in 100 K, and these rates give no reliable activation energy."}, "known_errors": "These calculations missed their check against measurements, in every method. On 31 measured rates of molecules in water, ωB97M-V's barriers are 13 kJ/mol (17%) off on average, which is over a hundredfold in rate. It orders 49 of 53 clearly different pairs of molecules' rates rightly, but its differences are about as far off as the measured ones are large. Against 19 etch rates of Si, Ge and their compounds, each taken as one site's barrier, it's 27 kJ/mol (30%) off, and orders only 16 of 21 clear pairs rightly, so it doesn't predict selectivities. Its 22 activation energies are 30 kJ/mol (51%) too low on average. No molecule tested an oxidation, fluoride's attack on Si, or any bond of Si or Ge but Si–O, and nothing tested HfO₂, ZrO₂, a low-k film or any III–V compound but AlN. For metals, ωB97M-V's barriers are 15 kJ/mol (29%) too low on average for eight exchanges on dissolved Al and Ga. Against nine etch rates of metals' oxides they are 44 (54%) too low, and order only 8 of 14 clear pairs rightly. In our oxidations by peroxides, ωB97M-V is on average 14 kJ/mol (about 12% of the barrier) above CCSD(T) at 100 highest saddles whose O–O is over 1.7 Å, by up to 49, but on average level with it at 292 shorter ones. So a barrier with a long O–O is probably too high, and its choice between two mechanisms with unlike O–O lengths is unreliable. The products' complex is the lowest oxidised form that was found, which may lie further steps beyond the last saddle. In our own tests, three new searches in place of the one, with an earlier and less thorough way of following them up, moved 102 barriers by 4 kJ/mol (6%) on average, 13 of them by over 10, and by at most 26. Converging and vibrating the structures again in a triple-zeta basis on every atom moved 21 smaller cases' barriers by 1.2 kJ/mol (1.4%) on average, and by at most 4. The forces leave out the grid's response. Adding it, on a finer grid, moved 34 structures' free energies by 0.3 kJ/mol on average (0.4% of a typical barrier), and by at most 3.", "separate_reactants": {"about": "The zero of every level is the cluster alone at 1 mol/L, and the etchant together with its waters at 1 mol/L, each in the continuum. Its metal has taken up no more water there, so the other levels include any that it then binds.", "cluster": {"centre": "In2", "centre's_charge": 1.06, "centre's_neighbours": [{"atoms": "In2–As5", "group": "AsH₂, which leaves", "length_ang": 2.589, "bond_order": 0.97, "charge": -0.1}, {"atoms": "In2–O1", "group": "OH₂", "length_ang": 2.302, "bond_order": 0.25, "charge": -0.72, "hydrogen_bonds_accepted": 0, "angle_from_the_leaving_atom": 106}, {"atoms": "In2–Cl3", "group": "Cl", "length_ang": 2.446, "bond_order": 0.67, "charge": -0.55, "hydrogen_bonds_accepted": 0, "angle_from_the_leaving_atom": 126}, {"atoms": "In2–Cl4", "group": "Cl", "length_ang": 2.449, "bond_order": 0.67, "charge": -0.55, "hydrogen_bonds_accepted": 0, "angle_from_the_leaving_atom": 123}], "highest_filled_eV": -9.009, "lowest_empty_eV": 0.092}, "etchant_with_its_waters": {"molecules": "H₂O₂ + 3 H₂O", "highest_filled_eV": -10.452}}, "mechanism": "oxidation in several steps", "lowest_path_found": [{"point": "the reactants' complex", "molecules": "AsInH₄OCl₂ + H₂O₂ + 3 H₂O", "free_energy_at_25_C_kJ_per_mol": {"ωB97M-V": 15.1, "PBE0-D3(BJ)": 7.5, "r²SCAN-D4": 8.3, "LC-ωPBE-D3(BJ)": 14.2, "ωB97M-V in C-PCM": 17.3}, "energy_without_thermal_terms_by_ωB97M-V_kJ_per_mol": -47.4, "centre": "In2", "centre's_charge": 1.04, "centre's_neighbours": [{"atoms": "In2–As5", "group": "AsH₂, which leaves", "length_ang": 2.586, "bond_order": 0.98, "charge": -0.1}, {"atoms": "In2–O1", "group": "OH₂", "length_ang": 2.22, "bond_order": 0.32, "charge": -0.75, "hydrogen_bonds_accepted": 0, "angle_from_the_leaving_atom": 113}, {"atoms": "In2–Cl3", "group": "Cl", "length_ang": 2.438, "bond_order": 0.69, "charge": -0.53, "hydrogen_bonds_accepted": 0, "angle_from_the_leaving_atom": 131}, {"atoms": "In2–Cl4", "group": "Cl", "length_ang": 2.516, "bond_order": 0.57, "charge": -0.53, "hydrogen_bonds_accepted": 2, "angle_from_the_leaving_atom": 114}]}, {"point": "saddle 1", "what": "Between the two ends of its descents, As5–O7 forms, O6–O7 breaks, H12 moves from O1 to O9, H18 moves from O8 to O6 and H20 moves from O9 to O8.", "unstable_mode_per_cm": "542i", "that_mode_mostly_changes": ["O6–O7", "As5–O7"], "free_energy_at_25_C_kJ_per_mol": {"ωB97M-V": 116.6, "PBE0-D3(BJ)": 87.3, "r²SCAN-D4": 55.2, "LC-ωPBE-D3(BJ)": 130.6, "ωB97M-V in C-PCM": 114.6}, "energy_without_thermal_terms_by_ωB97M-V_kJ_per_mol": 62.5, "centre": "In2", "centre's_charge": 1.07, "centre's_neighbours": [{"atoms": "In2–As5", "group": "AsH₂(O), which leaves", "length_ang": 2.592, "bond_order": 0.87, "charge": 0.05}, {"atoms": "In2–O1", "group": "OH₂", "length_ang": 2.216, "bond_order": 0.31, "charge": -0.77, "hydrogen_bonds_accepted": 0, "angle_from_the_leaving_atom": 104}, {"atoms": "In2–Cl3", "group": "Cl", "length_ang": 2.433, "bond_order": 0.69, "charge": -0.54, "hydrogen_bonds_accepted": 0, "angle_from_the_leaving_atom": 121}, {"atoms": "In2–Cl4", "group": "Cl", "length_ang": 2.437, "bond_order": 0.68, "charge": -0.54, "hydrogen_bonds_accepted": 0, "angle_from_the_leaving_atom": 124}], "other_changing_bonds": [{"atoms": "As5–O7", "length_ang": 2.369, "bond_order": 0.3}, {"atoms": "O6–O7", "length_ang": 1.734, "bond_order": 0.72}], "other_imaginary_modes_counted_as_real_per_cm": ["21i"]}, {"point": "intermediate 1", "what": "an intermediate with the bond whole, and no new group other than water on the metal, after the oxidant has split", "molecules": "AsInH₈O₄Cl₂ + 2 H₂O", "free_energy_at_25_C_kJ_per_mol": {"ωB97M-V": -261.6, "PBE0-D3(BJ)": -249.2, "r²SCAN-D4": -266.6, "LC-ωPBE-D3(BJ)": -272.3, "ωB97M-V in C-PCM": -260.7}, "energy_without_thermal_terms_by_ωB97M-V_kJ_per_mol": -330.9, "centre": "In2", "centre's_charge": 1.2, "centre's_neighbours": [{"atoms": "In2–As5", "group": "AsH₂(O), which leaves", "length_ang": 2.821, "bond_order": 0.47, "charge": 0.75}, {"atoms": "In2–O1", "group": "OH", "length_ang": 2.144, "bond_order": 0.41, "charge": -0.9, "hydrogen_bonds_accepted": 2, "angle_from_the_leaving_atom": 90}, {"atoms": "In2–Cl3", "group": "Cl", "length_ang": 2.489, "bond_order": 0.62, "charge": -0.57, "hydrogen_bonds_accepted": 0, "angle_from_the_leaving_atom": 94}, {"atoms": "In2–Cl4", "group": "Cl", "length_ang": 2.493, "bond_order": 0.62, "charge": -0.57, "hydrogen_bonds_accepted": 0, "angle_from_the_leaving_atom": 96}, {"atoms": "In2–O8", "group": "OH₂", "length_ang": 2.343, "bond_order": 0.23, "charge": -0.74, "hydrogen_bonds_accepted": 0, "angle_from_the_leaving_atom": 88}, {"atoms": "In2–O10", "group": "OH₂", "length_ang": 2.295, "bond_order": 0.26, "charge": -0.74, "hydrogen_bonds_accepted": 0, "angle_from_the_leaving_atom": 171}]}, {"point": "saddle 2", "what": "Between the two ends of its descents, In2–As5 breaks.", "unstable_mode_per_cm": "39i", "that_mode_mostly_changes": ["In2–As5"], "free_energy_at_25_C_kJ_per_mol": {"ωB97M-V": -256.8, "PBE0-D3(BJ)": -240.7, "r²SCAN-D4": -259.2, "LC-ωPBE-D3(BJ)": -263.2, "ωB97M-V in C-PCM": -258.6}, "energy_without_thermal_terms_by_ωB97M-V_kJ_per_mol": -324.7, "centre": "In2", "centre's_charge": 1.26, "centre's_neighbours": [{"atoms": "In2–As5", "group": "AsH₂(O), which leaves", "length_ang": 3.259, "bond_order": 0.22, "charge": 0.63}, {"atoms": "In2–O1", "group": "OH", "length_ang": 2.107, "bond_order": 0.46, "charge": -0.9, "hydrogen_bonds_accepted": 2, "angle_from_the_leaving_atom": 72}, {"atoms": "In2–Cl3", "group": "Cl", "length_ang": 2.449, "bond_order": 0.67, "charge": -0.56, "hydrogen_bonds_accepted": 0, "angle_from_the_leaving_atom": 172}, {"atoms": "In2–Cl4", "group": "Cl", "length_ang": 2.443, "bond_order": 0.67, "charge": -0.54, "hydrogen_bonds_accepted": 0, "angle_from_the_leaving_atom": 86}, {"atoms": "In2–O8", "group": "OH₂", "length_ang": 2.27, "bond_order": 0.28, "charge": -0.74, "hydrogen_bonds_accepted": 0, "angle_from_the_leaving_atom": 85}, {"atoms": "In2–O9", "group": "OH₂", "length_ang": 2.286, "bond_order": 0.27, "charge": -0.74, "hydrogen_bonds_accepted": 0, "angle_from_the_leaving_atom": 81}]}, {"point": "the products' complex", "molecules": "AsInH₈O₄Cl₂ + 2 H₂O", "free_energy_at_25_C_kJ_per_mol": {"ωB97M-V": -275.2, "PBE0-D3(BJ)": -251.8, "r²SCAN-D4": -276.9, "LC-ωPBE-D3(BJ)": -277.5, "ωB97M-V in C-PCM": -282.8}, "energy_without_thermal_terms_by_ωB97M-V_kJ_per_mol": -342.1, "centre": "In2", "centre's_charge": 1.3, "centre's_neighbours": [{"atoms": "In2–As5", "group": "AsH₂(O), which leaves", "length_ang": 3.459, "bond_order": 0.05, "charge": 0.56}, {"atoms": "In2–O1", "group": "OH₂", "length_ang": 2.283, "bond_order": 0.28, "charge": -0.74, "hydrogen_bonds_accepted": 0}, {"atoms": "In2–Cl3", "group": "Cl", "length_ang": 2.467, "bond_order": 0.65, "charge": -0.56, "hydrogen_bonds_accepted": 0}, {"atoms": "In2–Cl4", "group": "Cl", "length_ang": 2.487, "bond_order": 0.62, "charge": -0.57, "hydrogen_bonds_accepted": 0}, {"atoms": "In2–O6", "group": "O(As)", "length_ang": 2.123, "bond_order": 0.43, "charge": -0.93, "hydrogen_bonds_accepted": 2}, {"atoms": "In2–O9", "group": "OH₂", "length_ang": 2.322, "bond_order": 0.24, "charge": -0.71, "hydrogen_bonds_accepted": 0}, {"atoms": "In2–O10", "group": "OH₂", "length_ang": 2.298, "bond_order": 0.26, "charge": -0.74, "hydrogen_bonds_accepted": 0}]}], "barrier": {"at_25_C_kJ_per_mol": {"ωB97M-V": 116.6, "PBE0-D3(BJ)": 87.3, "r²SCAN-D4": 55.2, "LC-ωPBE-D3(BJ)": 130.6, "ωB97M-V in C-PCM": 114.6}, "range_over_the_methods_kJ_per_mol": 75.4, "that_range_as_percent_of_ωB97M-V's_barrier": 65, "by_ωB97M-V_it_runs": "from the separate reactants to saddle 1", "its_parts_by_ωB97M-V_kJ_per_mol": {"energy_in_a_vacuum": -4.4, "the_continuum": 66.9, "zero_point_energy": -0.3, "thermal_enthalpy": -0.3, "minus_T_times_entropy": 54.6}, "the_same_rise_by_the_structures'_B3LYP-D4_kJ_per_mol": 78.2}, "rates": [{"celsius": 25, "barrier_by_ωB97M-V_kJ_per_mol": 116.6, "log10_of_the_rate_per_second_with_1_mol_per_L_of_etchant": {"ωB97M-V": -7.6, "PBE0-D3(BJ)": -2.5, "r²SCAN-D4": 3.1, "LC-ωPBE-D3(BJ)": -10.1, "ωB97M-V in C-PCM": -7.3}}, {"celsius": 80, "barrier_by_ωB97M-V_kJ_per_mol": 127.2, "log10_of_the_rate_per_second_with_1_mol_per_L_of_etchant": {"ωB97M-V": -5.9, "PBE0-D3(BJ)": -1.6, "r²SCAN-D4": 3.1, "LC-ωPBE-D3(BJ)": -8.0, "ωB97M-V in C-PCM": -5.7}}], "another_path": {"mechanism": "oxidation in one step", "points": ["the reactants' complex", {"point": "saddle 3", "what": "Between the two ends of its descents, In2–O6 forms, As5–O6 forms, In2–As5 breaks, O6–O7 breaks, H20 moves from O9 to O7 and H21 moves from O10 to O9.", "unstable_mode_per_cm": "498i", "that_mode_mostly_changes": ["O6–O7", "As5–O6"], "free_energy_at_25_C_kJ_per_mol": {"ωB97M-V": 132.1, "PBE0-D3(BJ)": 108.8, "r²SCAN-D4": 49.5, "LC-ωPBE-D3(BJ)": 157.7, "ωB97M-V in C-PCM": 121.3}, "energy_without_thermal_terms_by_ωB97M-V_kJ_per_mol": 73.1, "centre": "In2", "centre's_charge": 1.12, "centre's_neighbours": [{"atoms": "In2–As5", "group": "AsH₂, which leaves", "length_ang": 2.728, "bond_order": 0.62, "charge": -0.06}, {"atoms": "In2–Cl3", "group": "Cl", "length_ang": 2.455, "bond_order": 0.66, "charge": -0.55, "hydrogen_bonds_accepted": 0, "angle_from_the_leaving_atom": 104}, {"atoms": "In2–Cl4", "group": "Cl", "length_ang": 2.48, "bond_order": 0.61, "charge": -0.56, "hydrogen_bonds_accepted": 1, "angle_from_the_leaving_atom": 155}, {"atoms": "In2–O6", "group": "OH(O)", "length_ang": 2.27, "bond_order": 0.26, "charge": -0.47, "hydrogen_bonds_accepted": 0, "angle_from_the_leaving_atom": 66}, {"atoms": "In2–O8", "group": "OH₂", "length_ang": 2.357, "bond_order": 0.23, "charge": -0.74, "hydrogen_bonds_accepted": 0, "angle_from_the_leaving_atom": 87}, {"atoms": "In2–O10", "group": "OH₂", "length_ang": 2.307, "bond_order": 0.26, "charge": -0.75, "hydrogen_bonds_accepted": 0, "angle_from_the_leaving_atom": 94}], "other_changing_bonds": [{"atoms": "As5–O6", "length_ang": 2.751, "bond_order": 0.27}, {"atoms": "O6–O7", "length_ang": 1.813, "bond_order": 0.66}]}, "the products' complex"], "barrier_at_25_C_kJ_per_mol": {"ωB97M-V": 132.1, "PBE0-D3(BJ)": 108.8, "r²SCAN-D4": 49.5, "LC-ωPBE-D3(BJ)": 157.7, "ωB97M-V in C-PCM": 121.3}}, "other_minima": [{"point": "intermediate 2", "what": "an intermediate with the bond whole, and a new group other than water on the metal", "molecules": "AsInH₆O₃Cl₂ + 3 H₂O", "free_energy_at_25_C_kJ_per_mol": {"ωB97M-V": 9.1, "PBE0-D3(BJ)": 9.1, "r²SCAN-D4": 4.7, "LC-ωPBE-D3(BJ)": 8.0, "ωB97M-V in C-PCM": 8.5}, "energy_without_thermal_terms_by_ωB97M-V_kJ_per_mol": -43.1, "centre": "In2", "centre's_charge": 1.0, "centre's_neighbours": [{"atoms": "In2–As5", "group": "AsH₂, which leaves", "length_ang": 2.591, "bond_order": 0.95, "charge": -0.13}, {"atoms": "In2–Cl3", "group": "Cl", "length_ang": 2.438, "bond_order": 0.69, "charge": -0.53, "hydrogen_bonds_accepted": 0, "angle_from_the_leaving_atom": 133}, {"atoms": "In2–Cl4", "group": "Cl", "length_ang": 2.514, "bond_order": 0.56, "charge": -0.53, "hydrogen_bonds_accepted": 2, "angle_from_the_leaving_atom": 123}, {"atoms": "In2–O7", "group": "OH(O)", "length_ang": 2.564, "bond_order": 0.17, "charge": -0.4, "hydrogen_bonds_accepted": 0, "angle_from_the_leaving_atom": 89}, {"atoms": "In2–O8", "group": "OH₂", "length_ang": 2.321, "bond_order": 0.26, "charge": -0.75, "hydrogen_bonds_accepted": 0, "angle_from_the_leaving_atom": 99}], "imaginary_modes_counted_as_real_per_cm": ["12i"]}], "net_reaction": {"about": "That bond's reaction with the neutral reagent, between separate molecules in the continuum with no explicit water, each at 1 mol/L but for water, which is pure. The form of [OH2]->[In]([Cl])([Cl])[O][AsH2] that is used has OH(As)(In) and OH(In) in place of the named form's O(As)(In) and OH₂(In), since none was found that is clearly lower by ωB97M-V. The path's own products may differ from these, as by taking up water. Against eight measured equilibria, ωB97M-V's net reactions are 28 kJ/mol (109%) too favourable for the four in which HF replaces a borate's OH, and 6 (47%) off on average for the rest.", "smiles": "OO + [OH2]->[In]([Cl])([Cl])[AsH2] >> O + [OH2]->[In]([Cl])([Cl])[O][AsH2]", "free_energy_at_25_C_kJ_per_mol": {"ωB97M-V": -260.7, "PBE0-D3(BJ)": -241.0, "r²SCAN-D4": -247.5, "LC-ωPBE-D3(BJ)": -266.3, "CCSD(T)": -270.3, "ωB97M-V in C-PCM": -243.9}, "energy_without_thermal_terms_by_ωB97M-V_kJ_per_mol": -270.8}, "other_saddles_or_held_points": {"about": "These are the structures' own B3LYP-D4 energies, with no thermal terms, above the reactants' complex. None is on the paths above.", "list": [{"between": ["the products' complex", "an intermediate with the bond whole, after the oxidant has split"], "is_a_saddle": true, "energy_kJ_per_mol": -240.0, "changing_bonds_ang": ["In–As 3.48"]}, {"between": ["an intermediate with the bond whole, after the oxidant has split", "an intermediate with the bond whole, after the oxidant has split"], "is_a_saddle": true, "energy_kJ_per_mol": -237.2, "changing_bonds_ang": ["O–H 1.03", "O–H 1.13", "O–H 1.53", "O–H 1.31"]}, {"between": ["intermediate 1", "an intermediate with the bond whole, and no new group other than water on the metal, after the oxidant has split"], "is_a_saddle": true, "energy_kJ_per_mol": -229.9, "changing_bonds_ang": ["O–H 1.04", "O–H 1.20", "O–H 1.50", "O–H 1.22"]}, {"between": ["the reactants' complex", "intermediate 2"], "is_a_saddle": true, "energy_kJ_per_mol": 19.7, "changing_bonds_ang": ["In–O 3.14"]}, {"between": ["the reactants' complex", "an intermediate with the bond whole, and no new group other than water on the metal, after the oxidant has split"], "is_a_saddle": true, "energy_kJ_per_mol": 79.0, "changing_bonds_ang": ["As–O 2.32", "O–O 1.78"]}, {"between": ["the products' complex", "intermediate 2"], "is_a_saddle": true, "energy_kJ_per_mol": 92.2, "changing_bonds_ang": ["In–As 2.73", "As–O 2.78", "O–O 1.84", "O–H 1.68"]}, {"between": ["the products' complex", "an intermediate with the bond whole, and a new group other than water on the metal"], "is_a_saddle": true, "energy_kJ_per_mol": 100.9, "changing_bonds_ang": ["In–As 2.69", "As–O 2.88", "O–O 1.71"]}, {"between": ["the reactants' complex", "the products' complex"], "is_a_saddle": true, "energy_kJ_per_mol": 115.7, "changing_bonds_ang": ["In–As 2.68", "In–O 2.18", "As–O 2.92", "O–O 1.69", "O–H 1.03", "O–H 1.55"]}, {"between": ["the products' complex", "intermediate 2"], "is_a_saddle": true, "energy_kJ_per_mol": 127.2, "changing_bonds_ang": ["In–As 2.71", "In–O 3.46", "As–O 2.66", "O–O 1.72", "O–H 1.03", "O–H 1.52"]}]}, "starts_in_the_search": 13410, "doubts": ["Some of these results are doubtful; see the notes after them."], "series": ["InCl₂(H₂O) bound to an element of group V, in which what changes is the group that leaves", "InCl₂(H₂O)–AsH₂ with each etchant"], "structures_ang": {"the separate cluster": ["O -0.524 0.337 1.887", "In -0.315 -0.318 -0.310", "Cl -2.644 0.246 -0.800", "Cl -0.391 -2.733 0.087", "As 1.775 0.906 -1.223", "H 0.308 0.276 2.389", "H -1.181 -0.153 2.412", "H 0.927 1.670 -2.238", "H 2.046 -0.232 -2.205"], "the reactants' complex": ["O -0.467 0.648 1.301", "In -0.039 2.175 -0.252", "Cl 1.101 3.723 1.247", "Cl 1.909 0.964 -1.286", "As -2.027 2.548 -1.864", "O 1.731 -0.588 2.309", "O 2.891 -0.370 1.487", "O 0.691 -2.865 1.445", "O -0.630 -0.871 -2.440", "O -1.333 -1.568 0.092", "H 0.356 0.300 1.738", "H -0.889 -0.158 0.887", "H -2.733 3.468 -0.871", "H -1.302 3.710 -2.539", "H 1.411 -1.497 2.016", "H 2.524 0.040 0.670", "H 1.255 -3.348 0.822", "H -0.050 -2.505 0.902", "H -1.221 -0.136 -2.677", "H 0.223 -0.433 -2.257", "H -2.255 -1.864 0.136", "H -1.145 -1.374 -0.864"], "saddle 1": ["O 0.622 2.019 -0.809", "In 1.357 0.665 -2.402", "Cl 3.745 1.055 -2.151", "Cl 0.680 2.027 -4.306", "As 0.302 -1.631 -1.828", "O -0.801 -2.464 2.030", "O -0.296 -2.211 0.390", "O -0.985 0.201 2.185", "O 1.503 1.187 1.558", "O -1.846 1.180 -0.238", "H -0.344 1.789 -0.658", "H 1.047 1.786 0.070", "H -1.092 -1.355 -2.355", "H 0.769 -2.489 -2.996", "H -1.644 -2.902 1.820", "H 0.629 -2.462 0.573", "H -1.428 0.483 2.999", "H -0.979 -0.797 2.203", "H 1.763 1.873 2.191", "H 0.638 0.838 1.889", "H -2.015 0.415 -0.810", "H -1.626 0.794 0.646"], "intermediate 1": ["O 1.310 -0.258 0.107", "In -0.402 0.553 1.111", "Cl -2.509 1.721 1.736", "Cl 0.607 0.383 3.384", "As -1.595 -2.004 1.117", "O -1.629 -2.828 -0.487", "O 2.562 1.896 -0.763", "O -1.179 0.799 -1.086", "O 0.159 -1.375 -1.943", "O 0.502 2.632 0.756", "H 1.807 -0.823 0.718", "H 0.763 -1.045 -1.207", "H -3.046 -2.184 1.491", "H -0.984 -3.087 1.979", "H 3.430 2.006 -0.347", "H 2.230 0.997 -0.465", "H -2.146 0.738 -1.146", "H -0.822 0.051 -1.627", "H -0.978 -2.380 -1.084", "H 0.711 -1.576 -2.713", "H 1.306 2.538 0.168", "H -0.099 3.244 0.301"], "saddle 2": ["O -0.440 1.303 -0.018", "In 1.154 0.420 1.040", "Cl 2.196 2.413 2.008", "Cl 2.575 -1.363 1.917", "As -0.603 -1.977 -0.298", "O -2.360 1.436 1.803", "O -1.302 -0.754 -1.490", "O 2.322 0.400 -0.906", "O -0.304 0.049 2.762", "O 0.921 -0.319 -3.037", "H 0.778 0.420 -3.647", "H 3.110 -0.167 -0.888", "H -0.208 -3.010 -1.341", "H -1.906 -2.671 0.081", "H -1.751 1.495 1.013", "H -1.106 0.117 -1.042", "H -3.120 0.913 1.505", "H -0.118 2.056 -0.537", "H -1.175 0.491 2.541", "H -0.503 -0.894 2.882", "H 0.039 -0.492 -2.621", "H 1.802 0.134 -1.727"], "the products' complex": ["O -1.174 2.149 -0.053", "In -1.368 -0.098 -0.401", "Cl -3.191 0.234 -2.030", "Cl -2.825 -0.545 1.565", "As 0.655 -1.808 1.823", "O 0.432 -0.398 0.685", "O 0.834 2.015 1.674", "O 2.409 0.079 -0.983", "O -1.215 -2.315 -1.077", "O 0.032 0.272 -2.186", "H -1.973 2.571 0.302", "H -0.448 2.296 0.622", "H 0.524 -1.026 3.138", "H 2.185 -1.717 1.860", "H 1.763 -0.175 -0.259", "H 0.807 1.057 1.377", "H 2.882 -0.737 -1.207", "H 1.672 2.367 1.338", "H -0.812 -2.867 -0.383", "H -2.064 -2.740 -1.285", "H -0.114 1.128 -2.619", "H 0.988 0.259 -1.900"], "saddle 3": ["O 2.122 0.298 1.940", "In -1.281 0.736 0.225", "Cl -3.429 1.781 0.790", "Cl -0.269 2.470 -1.230", "As -1.272 -1.577 1.670", "O 0.537 -0.573 -0.142", "O 1.802 -0.185 -1.381", "O -0.203 1.727 2.073", "O -0.087 -1.306 -2.977", "O -2.147 -0.273 -1.660", "H -2.750 -0.999 -1.429", "H 0.006 -0.980 -3.885", "H 0.085 -1.655 2.347", "H -0.995 -2.682 0.666", "H 1.155 -0.398 0.619", "H 2.341 -0.277 2.690", "H -0.059 2.684 1.987", "H 0.697 1.318 2.126", "H 1.529 0.750 -1.457", "H 0.674 -0.910 -2.473", "H -1.406 -0.691 -2.197", "H 2.951 0.740 1.699"], "intermediate 2": ["O -2.157 1.379 -0.021", "In 0.658 -1.153 0.330", "Cl 1.820 -3.296 0.382", "Cl -1.338 -1.640 -1.119", "As 1.357 1.255 0.984", "O 1.140 -1.498 -3.079", "O 1.702 -0.763 -1.979", "O -0.575 -1.707 2.216", "O -2.264 0.317 2.530", "O 0.978 1.719 -2.547", "H 1.628 2.225 -3.060", "H -2.008 0.554 -0.520", "H 1.395 0.897 2.467", "H 2.839 0.945 0.788", "H 0.228 -1.681 -2.755", "H -1.295 1.827 -0.048", "H -1.239 -0.973 2.388", "H -1.089 -2.528 2.153", "H 1.477 0.192 -2.204", "H -1.916 0.976 3.150", "H 0.905 2.193 -1.701", "H -2.246 0.760 1.645"]}, "notes_on_the_results": {"doubts": ["For saddle 3: Its closed shell is unstable: letting the spins polarise lowers PBE0's energy by 0.05 eV in a small basis, but the energies are the closed shell's.", "The structures' own method gives a barrier 38 kJ/mol lower, so ωB97M-V's own saddle may lie elsewhere."]}, "run_times": ["search by a learned potential (OrbMol-v2) plus a model of solvation, 7 runs (10 to 22 atoms): 31 to 1,720 s each on 16 vCPUs (AMD EPYC, Intel Xeon).", "convergence of saddles, with the descents to their ends, by B3LYP-D4 in C-PCM water, in PySCF, 19 runs (22 atoms): 387 to 1,552 s each on 8 vCPUs (AMD EPYC, Intel Xeon).", "relaxation of the lowest candidates by B3LYP-D4 in C-PCM water, in PySCF, 8 runs (22 atoms): 70 to 752 s each on 8 vCPUs (AMD EPYC, Intel Xeon).", "search by a learned potential (OrbMol-v2) plus a model of solvation, 2 runs (22 atoms): 310 to 320 s each on 32 vCPUs (AMD EPYC).", "vibrations by B3LYP-D4 in C-PCM water, in PySCF, 16 runs (10 to 22 atoms): 131 to 1,303 s each on 16 vCPUs (AMD EPYC, Intel Xeon).", "def2-TZVPD single points in PySCF, in four functionals in SMD water, and in ωB97M-V also in C-PCM and a vacuum, 29 runs (3 to 22 atoms): 18 to 1,281 s each on 4 vCPUs (AMD EPYC, Intel Xeon).", "search by a learned potential (OrbMol-v2) plus a model of solvation, 4 runs (3 to 10 atoms): 10 to 253 s each on 4 vCPUs (AMD EPYC).", "relaxation of the lowest candidates by B3LYP-D4 in C-PCM water, in PySCF, 6 runs (3 to 13 atoms): 17 to 288 s each on 4 vCPUs (AMD EPYC).", "vibrations by B3LYP-D4 in C-PCM water, in PySCF, 4 runs (3 to 13 atoms): 7 to 259 s each on 4 vCPUs (AMD EPYC, Intel Xeon)."]}